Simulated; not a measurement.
{"formula": "Rb2Te", "space_group": "Fm-3m", "property": "Seebeck coefficient against doping and temperature", "of": {"carriers": "electrons"}, "method": {"name": "Boltzmann equation at a constant relaxation time, on r²SCAN's bands with spin–orbit coupling and without rVV10", "program": "The DFT code and BoltzTraP2 26.3.1", "known_error": "In our only tests with gaps over 1 eV in r²SCAN, on three oxides and TiCoSb, whose gaps reach 2.2 eV, it fell short of all 14 measured coefficients, typically by a third."}, "notes": ["BoltzTraP2 interpolated the bands from 37 k-points that symmetry leaves distinct, and misses further points near the edges by about 1 meV.", "Each mass is that of one parabolic band with as many electrons and the same conductivity or Seebeck coefficient.", "While one sign of carrier conducts, the coefficient depends on how the relaxation time changes with energy, and not on its length. The second set of values has scattering in proportion to the density of states, which in doped crystals missed measurements by more, nearly always falling short, and sometimes had the wrong sign.", "The highest power factor is sought among the dopings of 10¹⁷ to 10²¹ per cm³ that give the coefficient the carriers' own sign, and leave the Fermi level within 0.5 eV of the gap.", "Doping only moves the Fermi level in the static crystal's bands, which is crude at 10²¹ per cm³. Phonon drag and polarons are left out, and whether the crystal can be so doped or so heated isn't calculated.", "The remaining notes are on the crystal's structure and ground state.", "A real form can lie above another if it is made at high pressure or temperature. DFT can also misrank two forms, as r²SCAN puts rutile above anatase, and hcp Co above bcc.", "The gap in r²SCAN+rVV10 is typically 20 to 30% too narrow, by our tests.", "With spin–orbit coupling a gap in r²SCAN+rVV10 is usually too narrow, so it needn't be nearer the real one than the gap without."], "caution": "Some of these results are doubtful; see the notes after them.", "structure": {"cell": {"a": 8.476}, "sites": [["Rb", "8c", 0.25, 0.25, 0.25], ["Te", "4a", 0, 0, 0]], "relaxed_in": "r²SCAN+rVV10", "starting_structure": "a calculated one from the Materials Project"}, "values": {"net_doping_per_cm3": [1e+18, 1e+19, 1e+20, 1e+21], "seebeck_coefficient_microvolt_per_K": {"300 K": [-346, -162, -45, null], "600 K": [-436, -243, -87, null], "900 K": [-490, -295, -123, null]}, "seebeck_coefficient_with_scattering_by_density_of_states_microvolt_per_K": {"300 K": [-297, -123, -26, null], "600 K": [-387, -197, -54, null], "900 K": [-438, -245, -81, null]}, "conductivity_over_relaxation_time_1e18_per_ohm_m_s": {"300 K": [0.087, 0.86, 7.9, null], "600 K": [0.084, 0.83, 7.8, null], "900 K": [0.081, 0.81, 7.6, null]}, "fermi_level_above_the_conduction_band_bottom_eV": {"300 K": [-0.04, 0.04, 0.23, null], "600 K": [-0.13, 0.0, 0.22, null], "900 K": [-0.25, -0.06, 0.21, null]}, "conductivity_mass_in_electron_masses": {"300 K": [0.32, 0.33, 0.36, null], "600 K": [0.34, 0.34, 0.36, null], "900 K": [0.35, 0.35, 0.37, null]}, "seebeck_mass_in_electron_masses": {"300 K": [0.32, 0.32, 0.33, null], "600 K": [0.32, 0.32, 0.33, null], "900 K": [0.33, 0.33, 0.33, null]}, "highest_power_factor_over_relaxation_time_1e10_W_per_m_K2_s": {"300 K": 2.3, "600 K": 6.4, "900 K": 12}, "doping_at_that_power_factor_per_cm3": {"300 K": 2e+19, "600 K": 4e+19, "900 K": 8e+19}, "seebeck_coefficient_at_that_power_factor_microvolt_per_K": {"300 K": -134, "600 K": -133, "900 K": -135}, "gap_of_these_bands_eV": 2.15}, "ground_state": {"method": "r²SCAN+rVV10", "program": "dft", "energy_above_hull_meV_per_atom": 8, "magnetic_order": "none"}, "notes_on_the_results": {"notes": ["The bands have a gap of 2.15 eV, against a gap of 2.34 eV without spin–orbit coupling. Without spin–orbit coupling the ground state has a narrower gap, of 2.22 eV, but these bands' own was kept.", "Within 0.3 eV of their bottom, the conduction bands have minima at Γ (one valley).", "A null Seebeck coefficient at one doping is where the Fermi level would lie over 0.5 eV beyond the gap, which wasn't calculated.", "The remaining notes are on the crystal's structure and ground state.", "The crystal lies 8 meV per atom above another structure of this formula, one from the Materials Project in space group Pnma."]}, "run_times": {"this_property": ["r²SCAN single point, 2 runs (3 atoms): 6 s (4×4×4 k-mesh) and 7 s (7×7×7 k-mesh) on 4 vCPUs (AMD EPYC).", "r²SCAN single point with band energies, 2 runs (3 atoms, 4×4×4 k-mesh): 6 s (bands at 12 k-points) and 7 s (bands at 33 k-points) on 4 vCPUs (AMD EPYC).", "r²SCAN+SOC single point with band energies, 3 runs (3 atoms, 4×4×4 k-mesh): from 10 s (bands at 20 k-points) to 18 s (bands at 43 k-points) on 4 vCPUs (Intel Xeon), summing to 39 s.", "BoltzTraP2, band interpolation and Boltzmann transport (3 atoms, 4 bands, 37 irreducible k-points): 5 s on 4 vCPUs (AMD EPYC).", "BoltzTraP2, band interpolation and search for valleys (3 atoms, 4 bands, 37 irreducible k-points): 3 s on 4 vCPUs (AMD EPYC).", "Together these used 4.9 vCPU-minutes."]}}